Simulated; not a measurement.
{"material": "amorphous Sc₀.₉Sn₀.₁O₁.₅₅ on monolayer WS₂", "family": "amorphous insulators on monolayer channels", "design": {"channel": "WS2", "host": "Sc", "guest": "Sn", "share": 0.1, "nitrogen": 0}, "what": "one cell of amorphous Sc₀.₉Sn₀.₁O₁.₅₅", "formula": "Sc38Sn4O65", "method": "Quenched from the melt with the learned potential PET-MAD, which also gave the vibrations, and relaxed with its cell in r²SCAN (our DFT code). The gap with vibrations is from one snapshot, so its difference from the gap at rest is noisy. A gap is at Γ. It passes over one filled level for every 20 anions, and up to as many empty ones that are spread over fewer than ten atoms. Our DFT code is version 0.2.0, and VASP is version 6.6.1, in our patched build r10. PET-MAD gives forces in two ways, as the gradient of its energy and by a quicker direct prediction, which needn't agree with it. This cell was quenched with the gradient, and the glasses in the method's own check against measurements with the direct forces. The optical permittivity is from r²SCAN in VASP.", "check_against_measurements": {"summary": "This method failed its check, against 20 barriers for holes by photoemission on MoS₂ and WS₂ of one or more layers. A change of insulator was 1.31 eV off (root mean square), where 0.5 was allowed and predicting no change gives 1.28. The values were 1.0 eV off, and the worst, one each of TiO₂ and ZnO, 2.5 eV. Three changes of channel on silica were 0.95 eV off, against 0.57. Six conduction edges by internal photoemission were from 0.4 eV too low to 1.4 eV too high. These figures are from before hydrogen was tethered to the anions in the melt. The channel's gap, which the barrier for electrons subtracts, is unchecked, as are the density, the permittivity and the bonds.", "properties": {}}, "caveats": ["By our own rule, a cell is partly crystallised if its cations' strongest Bragg peak is over half a perfect crystal's. Glassy ones have 0.15 to 0.4 of it, and some lie between.", "The hybrid's gaps of these glasses can miss those of real films by about 2 eV either way. Silica's is 9.9 eV against a measured 8.9 (Afanas'ev and Stesmans, 2000)."], "quench_ps": 13.8, "partly_crystallised": false, "density_g_cm3": 3.78, "optical_permittivity_zz": 4.027, "gap_ev": {"r2scan": 3.456, "hse06": 4.513, "dielectric_dependent_pbe0": 5.248, "dielectric_dependent_pbe0_with_vibrations": 4.807}, "cations": {"Sc": {"anions_around": 5.526, "median_bond_angstrom": 2.09}, "Sn": {"anions_around": 5.25, "median_bond_angstrom": 2.027}}, "largest_force_left_ev_angstrom": 0.037, "structure_from_learned_potential": {"lattice_angstrom": [[11.232, 0.0, 0.0], [0.0, 11.232, 0.0], [0.0, 0.0, 11.232]], "sites_fractional": [["O", 0.9395, 0.9462, 0.4849], ["Sn", 0.5084, 0.2846, 0.0152], ["O", 0.4249, 0.1886, 0.1372], ["O", 0.1028, 0.2748, 0.6243], ["O", 0.5018, 0.1232, 0.904], ["O", 0.8608, 0.694, 0.6552], ["Sc", 0.8254, 0.4393, 0.0659], ["Sc", 0.619, 0.5028, 0.2405], ["Sc", 0.7322, 0.7434, 0.1222], ["Sc", 0.6537, 0.0283, 0.3401], ["Sc", 0.2318, 0.7426, 0.3623], ["Sc", 0.3281, 0.0454, 0.2128], ["Sc", 0.7954, 0.6203, 0.8069], ["O", 0.8147, 0.1146, 0.2527], ["O", 0.6067, 0.6992, 0.2484], ["O", 0.3253, 0.2483, 0.6901], ["Sc", 0.9115, 0.8639, 0.3217], ["O", 0.4993, 0.958, 0.2865], ["O", 0.847, 0.7063, 0.4194], ["Sc", 0.0236, 0.3732, 0.7665], ["O", 0.1203, 0.4122, 0.9218], ["O", 0.1928, 0.4924, 0.7064], ["Sc", 0.2886, 0.4567, 0.8618], ["Sc", 0.2572, 0.6639, 0.6824], ["O", 0.534, 0.753, 0.5374], ["O", 0.5285, 0.8628, 0.827], ["O", 0.3971, 0.5776, 0.777], ["O", 0.1173, 0.7772, 0.6814], ["O", 0.6825, 0.9416, 0.4974], ["Sc", 0.8196, 0.0181, 0.6008], ["Sc", 0.1509, 0.8583, 0.8399], ["Sc", 0.0302, 0.1439, 0.525], ["O", 0.4488, 0.4573, 0.5809], ["Sc", 0.9806, 0.6209, 0.2893], ["O", 0.383, 0.6837, 0.2819], ["O", 0.9081, 0.7384, 0.1715], ["O", 0.7421, 0.878, 0.2771], ["O", 0.242, 0.3788, 0.4062], ["Sc", 0.1887, 0.1319, 0.724], ["O", 0.0366, 0.9667, 0.9232], ["Sn", 0.477, 0.8122, 0.1794], ["O", 0.3506, 0.1561, 0.3611], ["Sc", 0.3344, 0.0257, 0.4748], ["Sc", 0.6732, 0.7564, 0.4104], ["O", 0.4823, 0.4291, 0.351], ["O", 0.8054, 0.783, 0.9437], ["Sn", 0.0084, 0.1151, 0.214], ["O", 0.8062, 0.0409, 0.9749], ["Sc", 0.4614, 0.5977, 0.461], ["O", 0.1055, 0.201, 0.8685], ["O", 0.0129, 0.228, 0.3504], ["Sc", 0.1049, 0.4087, 0.3037], ["O", 0.0717, 0.7387, 0.9568], ["O", 0.9838, 0.0576, 0.6935], ["Sc", 0.9587, 0.8517, 0.0272], ["O", 0.4699, 0.4277, 0.128], ["O", 0.2541, 0.5694, 0.9908], ["O", 0.9046, 0.5217, 0.9131], ["O", 0.4496, 0.3633, 0.8677], ["O", 0.0572, 0.7562, 0.3954], ["O", 0.2663, 0.0103, 0.8249], ["Sc", 0.5705, 0.8972, 0.639], ["O", 0.1633, 0.5947, 0.254], ["O", 0.7522, 0.3717, 0.227], ["O", 0.2268, 0.3734, 0.1623], ["O", 0.1737, 0.1321, 0.1491], ["O", 0.8476, 0.1812, 0.5386], ["Sc", 0.48, 0.1772, 0.7314], ["Sc", 0.2558, 0.3749, 0.5811], ["Sc", 0.8257, 0.5446, 0.5264], ["Sc", 0.1276, 0.2703, 0.0331], ["O", 0.4461, 0.6771, 0.0607], ["O", 0.9999, 0.9457, 0.1888], ["Sc", 0.6945, 0.9171, 0.9066], ["Sc", 0.5471, 0.4701, 0.7393], ["O", 0.4596, 0.0337, 0.6169], ["Sc", 0.367, 0.3124, 0.2708], ["O", 0.9837, 0.4846, 0.1456], ["Sc", 0.0645, 0.5668, 0.0032], ["O", 0.616, 0.6176, 0.8476], ["O", 0.645, 0.5732, 0.428], ["O", 0.7183, 0.5671, 0.0986], ["Sc", 0.3248, 0.5556, 0.1476], ["Sn", 0.4657, 0.7012, 0.8886], ["O", 0.7146, 0.4958, 0.6918], ["Sc", 0.5744, 0.344, 0.4845], ["O", 0.6071, 0.8661, 0.0579], ["O", 0.633, 0.2009, 0.3901], ["O", 0.6001, 0.2868, 0.6663], ["O", 0.7143, 0.9703, 0.7341], ["O", 0.7459, 0.3823, 0.4888], ["O", 0.1861, 0.0599, 0.5555], ["O", 0.6845, 0.2977, 0.0067], ["Sc", 0.7882, 0.3243, 0.6623], ["O", 0.2944, 0.6654, 0.5124], ["O", 0.9515, 0.2256, 0.0761], ["O", 0.9246, 0.444, 0.6435], ["Sc", 0.8075, 0.2707, 0.3672], ["Sc", 0.9842, 0.7825, 0.5621], ["Sc", 0.4041, 0.9696, 0.9181], ["O", 0.8784, 0.2675, 0.804], ["O", 0.3598, 0.9199, 0.0836], ["O", 0.3111, 0.779, 0.8333], ["Sc", 0.7773, 0.1707, 0.0847], ["O", 0.9641, 0.4827, 0.3957], ["O", 0.2702, 0.9192, 0.3439], ["Sc", 0.9474, 0.1083, 0.8596]]}, "structure_after_r2scan": {"lattice_angstrom": [[11.356, -0.222, -0.12], [-0.222, 11.285, -0.135], [-0.12, -0.135, 11.056]], "sites_fractional": [["O", 0.9345, 0.9479, 0.4854], ["Sn", 0.5025, 0.2845, 0.012], ["O", 0.4125, 0.1923, 0.1316], ["O", 0.1069, 0.2728, 0.6215], ["O", 0.4976, 0.1226, 0.9045], ["O", 0.861, 0.6936, 0.6564], ["Sc", 0.8216, 0.4456, 0.0632], ["Sc", 0.6198, 0.5006, 0.2429], ["Sc", 0.7315, 0.7441, 0.1243], ["Sc", 0.6632, 0.0254, 0.3352], ["Sc", 0.2377, 0.7453, 0.3723], ["Sc", 0.3323, 0.0439, 0.2158], ["Sc", 0.7943, 0.6262, 0.8106], ["O", 0.8162, 0.1184, 0.2469], ["O", 0.6029, 0.6998, 0.2498], ["O", 0.3278, 0.2211, 0.656], ["Sc", 0.9198, 0.8632, 0.32], ["O", 0.5079, 0.9649, 0.2727], ["O", 0.855, 0.7055, 0.42], ["Sc", 0.0294, 0.3693, 0.7573], ["O", 0.1133, 0.4136, 0.9222], ["O", 0.1975, 0.4851, 0.7077], ["Sc", 0.2853, 0.4627, 0.87], ["Sc", 0.2568, 0.6608, 0.6859], ["O", 0.5459, 0.7433, 0.54], ["O", 0.5291, 0.867, 0.8229], ["O", 0.3968, 0.5787, 0.7825], ["O", 0.1194, 0.7707, 0.6819], ["O", 0.682, 0.9404, 0.4945], ["Sc", 0.8196, 0.0206, 0.6013], ["Sc", 0.1513, 0.8553, 0.8433], ["Sc", 0.0243, 0.1445, 0.5192], ["O", 0.4502, 0.4526, 0.5838], ["Sc", 0.9813, 0.6223, 0.2938], ["O", 0.3814, 0.6896, 0.2836], ["O", 0.9111, 0.7351, 0.1722], ["O", 0.7505, 0.8739, 0.2758], ["O", 0.2418, 0.3808, 0.4049], ["Sc", 0.1797, 0.1232, 0.7192], ["O", 0.0295, 0.9612, 0.9162], ["Sn", 0.4776, 0.8117, 0.1784], ["O", 0.3609, 0.1637, 0.3653], ["Sc", 0.3297, 0.0425, 0.4862], ["Sc", 0.6816, 0.7543, 0.4124], ["O", 0.485, 0.4246, 0.3525], ["O", 0.8057, 0.786, 0.9462], ["Sn", 0.0039, 0.1206, 0.2093], ["O", 0.7988, 0.0531, 0.9727], ["Sc", 0.4669, 0.5918, 0.4649], ["O", 0.1121, 0.1985, 0.8689], ["O", 0.0092, 0.2354, 0.3492], ["Sc", 0.1018, 0.4143, 0.3055], ["O", 0.0762, 0.7388, 0.9608], ["O", 0.9843, 0.062, 0.693], ["Sc", 0.9631, 0.8461, 0.0282], ["O", 0.4661, 0.4291, 0.1245], ["O", 0.2466, 0.5757, 0.9973], ["O", 0.8988, 0.5314, 0.9195], ["O", 0.4354, 0.357, 0.8622], ["O", 0.0636, 0.7648, 0.3991], ["O", 0.2625, 0.008, 0.8202], ["Sc", 0.5732, 0.8953, 0.6359], ["O", 0.1625, 0.5957, 0.2657], ["O", 0.752, 0.3651, 0.2206], ["O", 0.2238, 0.3827, 0.1613], ["O", 0.1721, 0.1389, 0.1591], ["O", 0.8456, 0.183, 0.5371], ["Sc", 0.4764, 0.1726, 0.73], ["Sc", 0.2647, 0.3682, 0.5798], ["Sc", 0.8257, 0.5432, 0.5275], ["Sc", 0.1308, 0.2716, 0.0335], ["O", 0.4439, 0.6739, 0.0603], ["O", 0.9999, 0.9507, 0.1876], ["Sc", 0.6967, 0.9172, 0.9072], ["Sc", 0.5452, 0.4705, 0.7442], ["O", 0.4628, 0.026, 0.617], ["Sc", 0.3599, 0.3141, 0.2674], ["O", 0.9818, 0.4855, 0.1495], ["Sc", 0.0615, 0.5667, 0.0069], ["O", 0.6152, 0.6243, 0.8486], ["O", 0.6527, 0.5735, 0.4251], ["O", 0.7175, 0.5673, 0.1055], ["Sc", 0.322, 0.5589, 0.1534], ["Sn", 0.4708, 0.7081, 0.8904], ["O", 0.7142, 0.4926, 0.7019], ["Sc", 0.5696, 0.3265, 0.4826], ["O", 0.6059, 0.8559, 0.0532], ["O", 0.6369, 0.1953, 0.3839], ["O", 0.5971, 0.2826, 0.6668], ["O", 0.7204, 0.9631, 0.7336], ["O", 0.7372, 0.3808, 0.4909], ["O", 0.1702, 0.0532, 0.5453], ["O", 0.677, 0.3036, 0.9972], ["Sc", 0.784, 0.3253, 0.6678], ["O", 0.3045, 0.6624, 0.518], ["O", 0.9545, 0.2253, 0.0681], ["O", 0.9224, 0.4425, 0.6445], ["Sc", 0.809, 0.276, 0.3685], ["Sc", 0.9835, 0.7871, 0.5636], ["Sc", 0.4004, 0.9652, 0.9129], ["O", 0.8833, 0.2652, 0.8029], ["O", 0.3599, 0.9181, 0.0816], ["O", 0.3144, 0.782, 0.8371], ["Sc", 0.7739, 0.185, 0.0828], ["O", 0.9584, 0.4825, 0.3974], ["O", 0.2847, 0.923, 0.3516], ["Sc", 0.9477, 0.1099, 0.8649]]}, "run_times": ["r²SCAN and HSE06 on the channel in our DFT code, 2 runs (3 to 12 atoms): 22 to 28 s each on 16 vCPUs (AMD EPYC, Intel Xeon).", "melt and quench of the film with PET-MAD, 16 runs (132 atoms): 838 to 2,862 s each on 4 vCPUs (AMD EPYC, Intel Xeon).", "relaxation of the sheet on the film with PET-MAD and D3, 16 runs (168 atoms): 431 to 943 s each on 4 vCPUs (AMD EPYC).", "r²SCAN+rVV10 relaxation of the stack in our DFT code, 16 runs (168 atoms): 78 to 245 s each on 16 vCPUs (AMD EPYC, Intel Xeon).", "melt, quench and vibrations of the glass with PET-MAD, on its energy's gradient, 6 runs (107 atoms): 2,018 to 3,438 s each on 4 vCPUs (AMD EPYC, Intel Xeon).", "r²SCAN relaxation of the glass in our DFT code, 6 runs (107 atoms): 91 to 719 s each on 16 vCPUs (AMD EPYC).", "levels of the glass in our DFT code, once with HSE06 and twice with dielectric-dependent PBE0, 6 runs (107 atoms): 238 to 721 s each on 16 vCPUs (AMD EPYC, Intel Xeon)."]}